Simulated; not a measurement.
{"formula": "Sr4Bi2O", "space_group": "I4mm", "property": "pair of antisites", "of": {"defect": "Bi and Sr on each other's sites", "charge": 0}, "method": {"name": "r²SCAN+rVV10 supercell, relaxed in a fixed cell", "program": "dft", "known_error": "It wasn't checked against measurement; in our tests larger cells changed it by up to 0.52 eV, and may change it by more where the two atoms aren't neighbours or leave their sites."}, "notes": ["Two nearby atoms of unlike elements, from among Bi and Sr, were exchanged in a supercell of 63 atoms that repeats every 13.7 Å, and all atoms were relaxed in the fixed cell.", "Only the neutral defect was calculated, though in a crystal with a gap a charged one may cost less.", "An element's sites are numbered in the order in which the structure lists them.", "The values leave out spin–orbit coupling.", "The remaining notes are on the crystal's structure and ground state.", "Without spin–orbit coupling, the gap in r²SCAN+rVV10 of a compound of Pb, Bi or Po can be far wider than the real one, as it is in PbTe and Bi₂Te₃.", "With spin–orbit coupling a gap in r²SCAN+rVV10 is usually too narrow, so it needn't be nearer the real one than the gap without."], "values": {"energy_to_exchange_two_nearby_atoms_eV": 7.22}, "structure": {"cell": {"a": 4.995, "c": 17.521}, "sites": [["Sr", "2a", 0, 0, 0], ["Sr", "2a", 0, 0, 0.3353], ["Sr", "4b", 0, 0.5, 0.1631], ["Bi", "2a", 0, 0, 0.5253], ["Bi", "2a", 0, 0, 0.8028], ["O", "2a", 0, 0, 0.1549]], "relaxed_in": "r²SCAN+rVV10", "starting_structure": "a calculated one from the Materials Project"}, "ground_state": {"method": "r²SCAN+rVV10", "program": "dft", "energy_above_hull_meV_per_atom": 0, "magnetic_order": "none"}, "notes_on_the_results": {"notes": ["The cheapest pair that stays exchanged is Bi1–Sr2 (3.33 Å), whose exchange takes 7.22 eV.", "The mean distance to the atoms that were nearest to each site goes from 3.50 to 3.83 Å with Sr on Bi1's site (8 Sr and 1 Bi, which end at 3.11 to 4.05 Å) and from 3.25 to 3.21 Å with Bi on Sr2's site (1 Sr and 1 O, which end at 3.11 to 3.30 Å). Those atoms are each site's nearest before the swap, and needn't be so afterwards. The distances that shorten by 0.4 Å or more, to under 3.6 Å, are 1 O–Sr from 2.71 to 2.31 Å and 4 O–Sr from 3.16 to 2.55 Å. In all, 1 Sr and 1 O move by 0.6 to 0.7 Å.", "It has a moment of 2.00 μB. The crystal's gap in r²SCAN+rVV10 is 1.23 eV, and the swap leaves 3.0 electrons in it, about 0.9 eV above the valence band (from 0.5 to 1.4 eV in this cell). Further filled levels lie up to about 0.1 eV above the valence band. In so small a cell, the swap's energy can lie 0.5 eV from a lone one's.", "A learned potential (PET-OMat) gave DFT its first guesses, and found no other low minimum by pushing the atoms around this pair, leaving aside any in which it goes back. Also relaxed: Bi2–Sr1 (3.46 Å), at the same energy; Bi1–Sr1 (3.56 Å), 0.15 eV higher; Bi2–Sr2 (3.58 Å), 0.15 eV higher; Bi2–Sr3 (6.10 Å), 1.27 eV higher; Bi1–Sr3 (6.08 Å), 1.28 eV higher. Bi1–Sr3 (3.47 Å) and Bi2–Sr3 (3.50 Å) don't count, since on relaxing one of the two atoms goes back to its own site. But the exchange of Bi1–Sr3 (3.47 Å) then leaves another defect, with an atom of Sr 2.8 Å from the nearest Sr site. That takes only about 2.9 eV, on the relaxation's k-points and with no further check, so the crystal may disorder more easily than its swap suggests. Further pairs were relaxed only with that potential, which can't rule out Bi2–Sr3 (6.79 Å) and Bi1–Sr3 (6.82 Å)."]}, "run_times": {"this_property": ["The learned potential PET-OMat, relaxations of a supercell with an antisite pair, 2 runs (63 atoms): 62 s (4 defect positions) and 66 s (6 defect positions) on 16 vCPUs (Intel Xeon).", "r²SCAN+rVV10 relaxation in a fixed cell, 14 runs (63 atoms, 4 k-points): from 40 s (6 steps) to 4.1 min (spin-polarised, 4 steps) on 16 vCPUs (Intel Xeon), summing to 28 min.", "r²SCAN+rVV10 single point, 26 runs (63 atoms): from 33 s (2×2×2 k-mesh) to 6.4 min (2×2×2 k-mesh, spin-polarised) on 16 vCPUs (Intel Xeon), summing to 53 min.", "r²SCAN+rVV10 single point, 2 runs (7 atoms): 9 s (36 k-points) and 11 s (72 k-points) on 4 vCPUs (Intel Xeon).", "Together these used 22 vCPU-hours.", "Its runs, timed or not, include those on the perfect crystal."]}}